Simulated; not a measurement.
{"formula": "BaGaBi", "space_group": "P3m1", "property": "band gap under pressure", "method": {"name": "r²SCAN+rVV10, from cells of slightly less and more volume with the shape and atoms relaxed, at 0 K", "program": "dft", "known_error": "In our tests of r²SCAN on nine mostly stiff crystals without moments, the gap's dE/d ln V was on average 1.0 eV from the measured one and its dE/dP 7 meV per GPa, though a soft crystal's error per GPa can be many times that."}, "notes": ["The remaining notes are on the crystal's structure and ground state.", "Without spin–orbit coupling, the gap in r²SCAN+rVV10 of a compound of Pb, Bi or Po can be far wider than the real one, as it is in PbTe and Bi₂Te₃.", "With spin–orbit coupling a gap in r²SCAN+rVV10 is usually too narrow, so it needn't be nearer the real one than the gap without."], "caution": "Some of these results are doubtful; see the notes after them.", "structure": {"cell": {"a": 4.673, "c": 5.29}, "sites": [["Ba", "1a", 0, 0, 0], ["Ga", "1b", "1/3", "2/3", 0.3515], ["Bi", "1c", "2/3", "1/3", 0.558]], "relaxed_in": "r²SCAN+rVV10", "starting_structure": "a calculated one from the Alexandria database"}, "values": {"gap_slope_with_pressure_meV_per_GPa": -2.4, "gap_slope_with_log_volume_eV": 0.09, "least_direct_gap_slope_with_log_volume_eV": 0.2, "hydrostatic_bulk_modulus_GPa": 36.5}, "ground_state": {"method": "r²SCAN+rVV10", "program": "dft", "energy_above_hull_meV_per_atom": 59, "band_gap_eV": 0.31, "band_gap_with_spin_orbit_eV": 0.0, "magnetic_order": "none"}, "notes_on_the_results": {"notes": ["With 1% less and more volume (steps of 0.01 in ln V), and the shape and atoms relaxed, the pressure changes by +0.37 and −0.36 GPa, which is a bulk modulus of 36.5 GPa. Each 1% of volume changes a by 0.29% and c by 0.42%.", "The r²SCAN+rVV10 gap changes by −1 meV when squeezed and by +1 meV when stretched, so dE/d ln V is 0.09 eV and dE/dP is −2.4 meV per GPa.", "The least direct gap changes by −2 meV when squeezed and by +2 meV when stretched, so its dE/d ln V is 0.20 eV and its dE/dP is −5.4 meV per GPa.", "A slope of under 1 eV in the volume is within the method's error, so even its sign is unsure.", "Spin–orbit coupling closes the gap in r²SCAN+rVV10, so these values, which leave it out, may be far off."]}, "run_times": {"this_property": ["r²SCAN+rVV10 relaxation in a fixed cell, 5 runs (3 atoms, 448 k-points): from 9 s (1 step) to 19 s (3 steps) on 4 vCPUs, summing to 65 s.", "r²SCAN+rVV10 single point with band energies, 3 runs (3 atoms, 288 k-points): from 9 s (bands at 57 k-points) to 11 s (bands at 42 k-points) on 4 vCPUs, summing to 29 s.", "Together these used 6.3 vCPU-minutes."]}}